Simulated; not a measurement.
{"step": "chd* → cyclo[CH2CHCHCHCHCH]* + H*", "covered_by": "PF3*, 3 in the cell, or 2.9 a nm²", "abbreviations": {"chd": "1,3-cyclohexadiene, C6H8"}, "face": "Ru(0001)", "about": "Part of a network of reactions for the thermal atomic layer deposition of Ru on itself. The slab was cut from the crystal at rev-vdW-DF2's lattice (a = 2.711, c = 4.276 Å), and is 6.4 Å thick, with its lowest 50% of atoms held. In rev-vdW-DF2's tests of this slab with Cl, CO and an adatom, a finer k-mesh than the energies' moved an energy of adsorption by up to 0.01 eV (0.5%), a wider cell (where the site was the same) by 0.01 eV (0.6%), and more held layers by 0.07 eV (3.3%), where the percentages are of those energies' mean size.", "method": "Plane-wave PAW DFT in our DFT code. rev-vdW-DF2 made the structures and vibrations, from starts that learned potentials proposed, and r²SCAN+rVV10, optB88-vdW and RPBE are single points on those structures. optB88-vdW is close kin to rev-vdW-DF2, so their agreement shows little. RPBE has no dispersion, so it binds large fragments too weakly, to the slab and to each other. A star marks what is adsorbed. Energies are electronic, with no zero-point energy unless they say so. PET-MAD ran with D3 dispersion. The slab is Ru64, with its lowest 32 atoms held, in a cell of 1.02 nm² by 22.5 Å, with a dipole correction. Its k-mesh is 2×2 shifted for structures and 3×3 shifted for energies, which are extrapolated from a Gaussian smearing of 0.2 eV. Each energy had a search for lower electronic states. rev-vdW-DF2's also tested for a magnet, and the other methods have spin only where it found one. In a bond or a structure the slab's atoms are marked (s) and the layer's (l), and z is from the slab's highest atom under the layer alone. Atoms count as bonded within 1.22 times the sum of their covalent radii plus 0.1 Å, and hollows of different stacking aren't told apart. Wavenumbers are with the slab held still, so by the reduced mass the stretch of a bond to one of its atoms is too low, by up to about half where that atom is much the lighter. The layer is held still too, so the stretch of a heavy atom's bond to one of its light atoms can be several times too low. The layer's copies are spectators, and whatever the equation names is added to them. Every structure has that same count, which stay whole on the slab but are arranged anew, and its energy is taken against the layer alone, as its own search arranged it, which needn't be the lowest way. What is added can squeeze the spectators into the rest of a small cell, which can cost more than on a wide face at this coverage. Only a metal atom that is added, bare or in a complex, may bond to spectators, and not if one of its ligands is their like. Any other bond to one counts as another species, and so as another step. Whether such a layer would form, or last at a process's temperature, isn't tested here. Each reactant and product is at its lowest found, in a cell of its own with the whole layer.", "the_layer_alone_in_rev-vdW-DF2": {"copies_by_their_bonds": {"P to 1 Ru": 3}}, "search": "The learned potential PET-MAD began 18 scans and 40 guesses with the bonds half made, tried tops in 64 further arrangements of the spectators, and refined the lowest. DFT tried 3 of its lowest paths, and a lower one may exist. Moves between sites, of the spectators too, are taken to be faster than the step.", "known_errors": ["Against 15 barriers of small molecules on Ru, Rh, Ir and NiAl, derived from measurements (three are those of functionals that match molecular beams, one of them RPBE), the mean absolute error was 0.41 eV (46% of the mean size) in rev-vdW-DF2, 0.50 (55%) in r²SCAN+rVV10, 0.35 (39%) in optB88-vdW and 0.16 (18%) in RPBE. On average rev-vdW-DF2 put the 7 from the gas 0.56 eV (77%) too low, the 5 splittings on the surface 0.29 eV (31%) too low and the 3 recombinations 0.28 eV (22%) too high. In rev-vdW-DF2, 29 differences between them of over 0.2 eV (0.87 on average) were 58% off, and 86% had the right sign. So rev-vdW-DF2 missed our pass mark (0.2 eV and 25%, with differences under 50% off and 85% right in sign). RPBE met it. Trends between faces are barely tested. No measured case had a halogen, a precursor or a large ligand, or was on Mo or a silicide.", "That check is of clean faces. Among spectators only two values were checked, water's binding among O on Ru and CO's barrier to burning among O on Rh (with 0.44 of a layer, against the measured 0.5), and the mean absolute error was 0.18 eV (20% of the mean size) in rev-vdW-DF2, 0.33 (37%) in r²SCAN+rVV10, 0.18 (21%) in optB88-vdW and 0.27 (30%) in RPBE. These are too few for a pass.", "A lower arrangement may exist. A fragment that is no step's reactant has seldom had such a start.", "Of 161 random states and tops on covered faces, a search twice as long from another seed found one lower by over 0.1 eV for 29 (18%), by 1.12 eV at most, and only a higher one for 25. It found one for 1 of the 2 that had none.", "In 14 random cases with no spin in the narrower cells, VASP's r²SCAN+rVV10 gave the saddles' heights over their two ends within 0.008 eV of this program's on average (1.0% of their mean size), and 0.04 eV at worst."], "outcome": "The top is a saddle that was converged on DFT's forces, with a negative curvature along its mode. DFT relaxations from its two sides gave the structures before and after it. Those could stop at 0.05 eV/Å, so either may be a shelf and no true minimum.", "top_above_the_reactants_eV": {"covered": {"rev-vdW-DF2": 0.06, "r²SCAN+rVV10": 0.06, "optB88-vdW": 0.13, "RPBE": 0.16, "range": "0.10 eV, 98% of their mean size (0.07 eV without RPBE)"}, "clean": {"rev-vdW-DF2": 0.02, "r²SCAN+rVV10": 0.02, "optB88-vdW": 0.09, "RPBE": 0.1}}, "top_above_the_free_molecule_eV": {"covered": {"rev-vdW-DF2": -2.38, "r²SCAN+rVV10": -2.76, "optB88-vdW": -2.18, "RPBE": -0.04, "range": "2.72 eV, 148% of their mean size (0.58 eV without RPBE)", "signs": "agree"}, "clean": {"rev-vdW-DF2": -2.46, "r²SCAN+rVV10": -2.87, "optB88-vdW": -2.2, "RPBE": -0.62}}, "rise_of_the_top_from_the_clean_face_eV": {"rev-vdW-DF2": 0.08, "r²SCAN+rVV10": 0.11, "optB88-vdW": 0.02, "RPBE": 0.58, "range": "0.56 eV, 284% of their mean size (0.09 eV without RPBE)", "signs": "too near zero to tell"}, "rates": {"about": "By transition-state theory, at kT/h over the highest in free energy of the top and the two sides, with no tunnelling, diffusion or count of equivalent paths. Where two fragments meet, a constant is per site, and is to be multiplied by both coverages. The adsorbate's atoms vibrate harmonically on a rigid slab, with imaginary modes and those under 50 cm⁻¹ raised to that, which understates the entropy of what is loosely bound. They leave out the layer's own vibrations and the entropy of its arrangements. The products apart have no energy here, so no rise to them is counted.", "°C": [200, 300, 400], "forward": {"rev-vdW-DF2_zero_point_change_to_the_top_eV": -0.12, "rev-vdW-DF2_prefactor_over_the_top_at_300_°C_per_s": "6.5e+12", "log10_rate_constant_per_s": {"rev-vdW-DF2": [13.0, 13.1, 13.1], "r²SCAN+rVV10": [13.0, 13.1, 13.1], "optB88-vdW": [12.7, 12.8, 12.8], "RPBE": [12.3, 12.5, 12.6], "range": [0.7, 0.6, 0.5], "range_without_RPBE": [0.3, 0.3, 0.3]}}, "from_the_gas": {"about": "Of an ideal gas that is trapped at every collision, and then either leaves or takes this step, on 15 sites a nm². It assumes a free way to where the path begins, which may be a ready hole in the layer, so the real chance may be orders of magnitude lower.", "collisions_per_site_and_s_at_10_Pa": [9000.0, 8200.0, 7600.0], "log10_chance_per_collision_if_the_way_in_is_free": {"rev-vdW-DF2": [0.0, 0.0, 0.0], "r²SCAN+rVV10": [0.0, 0.0, 0.0], "optB88-vdW": [0.0, 0.0, 0.0], "RPBE": [-4.2, -4.4, -4.4], "range": [4.2, 4.4, 4.4], "range_without_RPBE": [0.0, 0.0, 0.0]}}}, "in_rev-vdW-DF2": {"apart": {"chd*": "C to 2 Ru; C to 1 Ru (×3); H to 1 Ru", "H*": "H to 3 Ru"}, "along_the_path": {"before": {"eV_against_the_top_on_the_structures_mesh": -0.05, "parting_C7–H9_Å": 1.17, "bonded": "C to 2 Ru; C to 1 Ru (×3); H to 1 Ru"}, "top": {"eV_against_the_top_on_the_structures_mesh": 0.0, "parting_C7–H9_Å": 1.42, "bonded": "C to 1 Ru (×5); H to 1 Ru"}, "after": {"eV_against_the_top_on_the_structures_mesh": -0.39, "parting_C7–H9_Å": 2.22, "bonded": "C to 1 Ru (×5); H to 3 Ru"}}, "at_the_top": {"bonds_to_the_slab_Å": {"C1–Ru(s)": [2.36], "C3–Ru(s)": [2.15], "C5–Ru(s)": [2.35], "C7–Ru(s)": [2.32], "H9–Ru(s)": [1.72], "C13–Ru(s)": [2.18]}, "own_bonds_Å": {"C1–C3": 1.45, "C3–C5": 1.46, "C5–C7": 1.46, "C7–C10": 1.52, "C1–C13": 1.43, "C10–C13": 1.51}, "bader_charge_e": -0.2, "bader_charges_e": {"C1": -0.14, "C3": -0.11, "C5": -0.12, "C7": -0.08, "C10": 0.06, "C13": -0.11}, "work_function_eV": {"the_layer_alone": 5.68, "with_it": 4.97}, "wavenumbers_cm-1": "651i 114 133 144 211 279 306 400 476 517 527 581 630 767 797 828 834 892 907 928 946 993 1052 1102 1108 1132 1169 1255 1281 1332 1354 1362 1382 1412 1690 2868 2884 2934 3034 3042 3068 3081", "to_the_nearest_spectators_Å": ["H2–F(l) 2.33", "H4–P(l) 2.78", "H8–P(l) 2.86"], "structure_Å": "C1 0.00 0.00 1.92; H2 0.96 0.52 2.09; C3 0.00 -1.45 2.01; H4 0.84 -1.91 2.54; C5 -1.29 -2.13 2.02; H6 -1.27 -3.18 2.31; C7 -2.52 -1.40 2.31; H8 -3.23 -1.97 2.91; H9 -3.49 -1.21 1.30; C10 -2.36 0.04 2.78; H11 -2.18 0.02 3.88; H12 -3.29 0.61 2.64; C13 -1.21 0.75 2.11; H14 -1.08 1.79 2.42; Ru(s) -1.13 0.60 -0.07; Ru(s) 0.24 -1.78 -0.10; Ru(s) -2.48 -1.80 0.03; F(l) 3.07 0.40 3.09; P(l) 1.84 -4.48 2.15; P(l) -4.16 -4.57 2.14"}}, "doubts": ["The barrier to getting through the layer from the gas has no estimate here, and may be what limits this step."], "run_times": ["a search for a fragment's layers with the learned potential PET-MAD (96 atoms): 1,696 s on 16 vCPUs (AMD EPYC).", "anneals by molecular dynamics, and relaxations with a learned potential, and not DFT (76 atoms): 89 s on one shared H100.", "relaxations with a learned potential, and not DFT (76 atoms): 2 s on one shared H100.", "rev-vdW-DF2 relaxation of a slab in our DFT code, 4 runs (76 atoms): 71 to 138 s each on 16 vCPUs (AMD EPYC).", "rev-vdW-DF2 single point on a slab in our DFT code, with a search for lower electronic states, 3 runs (76 to 90 atoms): 54 to 622 s each on 16 vCPUs (AMD EPYC, Intel Xeon).", "a search for a fragment's poses with the learned potential PET-MAD (78 atoms): 195 s on 16 vCPUs (AMD EPYC).", "a search for a step's saddles with the learned potential PET-MAD, 2 runs (78 to 90 atoms): 578 to 1,154 s each on 16 vCPUs (AMD EPYC, Intel Xeon).", "a search for a fragment's poses among spectators with the learned potential PET-MAD (90 atoms): 664 s on 16 vCPUs (AMD EPYC).", "rev-vdW-DF2 search for a saddle and its ends in our DFT code, with the learned potential PET-MAD choosing the steps (90 atoms): 1,409 s on 16 vCPUs (Intel Xeon).", "r²SCAN+rVV10 single point on a slab in our DFT code, with a search for lower electronic states, 2 runs (76 to 90 atoms): 126 to 261 s each on 16 vCPUs (AMD EPYC).", "optB88-vdW single point on a slab in our DFT code, with a search for lower electronic states, 2 runs (76 to 90 atoms): 47 to 121 s each on 16 vCPUs (AMD EPYC).", "RPBE single point on a slab in our DFT code, with a search for lower electronic states, 2 runs (76 to 90 atoms): 32 to 49 s each on 16 vCPUs (AMD EPYC).", "rev-vdW-DF2 force constants of an adsorbate by finite differences in our DFT code, 3 runs (90 atoms): 576 to 1,134 s each on 16 vCPUs (AMD EPYC, Intel Xeon)."]}